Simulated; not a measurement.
{"guest": "Ir", "face": "RuAl(100)", "about": "Ir in place of Al, from the face inwards. That bears on whether it gathers at the face of a growing film of RuAl, or is buried in it. The face was cut from the crystal with a = 2.99 Å, with Al outermost.", "method": "Plane-wave PAW DFT in VASP 6.6.1, with its usual datasets at 450 eV. rev-vdW-DF2 made the structures, from the proposals of the learned potential PET-MAD. RPBE, BEEF-vdW and r²SCAN+rVV10 are single points on those, with all lengths scaled to each one's own lattice. The face is an ideal one, in a small cell with no other defect, and energies are electronic unless they say otherwise. The slab is Al40Ru32, 11.8 Å thick with its lowest 24 atoms held, in a cell of 0.72 nm² by 25.5 Å. Its k-mesh is 3×3 for structures and 4×4 shifted for energies, which are extrapolated from a Gaussian smearing of 0.2 eV, and have a dipole correction. The slab's runs have no spin, and each state was tested for a magnet from one start in rev-vdW-DF2. Against rev-vdW-DF2's, lengths are +1.0% in RPBE, +0.6% in BEEF-vdW, -0.4% in r²SCAN+rVV10. The guest is counted from solid Ir, and the atom that it replaces from solid Al, which needn't be in equilibrium with this compound.", "search": "One Al atom was replaced in each of 3 of its planes. At each site, PET-MAD relaxed 32 starts up to 1.5 Å off the site, and DFT the lowest one or two that stayed within 2.4 Å of it and left the other atoms on theirs. Any structure in which whole planes of the film had slid was set aside, even if lower, since these values are for the unfaulted film. The guest may be lower between the atoms, on top of the face, or where a neighbour has filled the site, none of which is sought here, and nor is any barrier.", "known_errors": ["Our check against measurements, mostly quoted ones, had only lone atoms in pure metals, with no halogen and only two on a lattice site. It added the interstitials' zero-point energies. For the deepest H's energy against the enthalpy of solution in the bulk, in 14 cases (H), rev-vdW-DF2 was off by a mean 0.11 eV (24% of their mean size), and by 21% in the changes between them, which met our mark. The first figure is 42% in RPBE, 52% in BEEF-vdW and 23% in r²SCAN+rVV10. For the face's state against the deepest, beside the enthalpy of segregation, in 15 cases (C, S, Si and H), rev-vdW-DF2 was off by a mean 0.29 eV (23% of their mean size), and by 56% in the changes between them, which missed our mark. The first figure is 25% in RPBE, 25% in BEEF-vdW and 30% in r²SCAN+rVV10. Those on a lattice site were off by 0.70 eV (50%) and 0.75 eV (79%), against measurements that we had marked beforehand as weak.", "In random samples, the differences between a case's states and tops moved by a mean 0.01 eV (1% of their mean size) and at most 0.10 eV, in 174 cases, with two more k-points each way in rev-vdW-DF2. Lone atoms' formation energies then moved by a mean 0.01 eV (1% of their mean size) and at most 0.14 eV, in 171 cases. The Bader charges' grid wasn't tested.", "Our DFT code, a second code with its own datasets, differed on the energies between states and tops by a mean 0.02 eV (1% of their mean size) and at most 0.14 eV, in 122 cases, and in r²SCAN+rVV10 by a mean 0.02 eV (1% of their mean size) and at most 0.15 eV, in 122 cases. It didn't repeat the formation energies.", "On lattice sites, a larger slab moved those differences in rev-vdW-DF2 by a mean 0.11 eV (13% of their mean size) and at most 0.53 eV, in 18 cases, and the formation energies by a mean 0.09 eV (5% of their mean size) and at most 0.59 eV, in 20 cases.", "Between the atoms, a larger slab moved those differences in rev-vdW-DF2 by a mean 0.08 eV (4% of their mean size) and at most 0.37 eV, in 9 cases, and the formation energies by a mean 0.05 eV (4% of their mean size) and at most 0.20 eV, in 9 cases.", "With three times the starts, on the same potential, 1 of 119 states and 1 of 15 tops were new or over 0.05 eV lower."], "sites": [{"site_under_the_outermost_atoms_Å": 0.0, "the_guest_lies": "in the site", "formation_energy_eV": {"rev-vdW-DF2": 2.29, "RPBE": 2.15, "BEEF-vdW": 2.12, "r²SCAN+rVV10": 2.61, "range": "0.49 eV, 21% of their mean size", "signs": "agree"}, "energy_over_that_at_5.8_Å_eV": {"rev-vdW-DF2": 0.11, "RPBE": 0.05, "BEEF-vdW": -0.08, "r²SCAN+rVV10": 0.28, "range": "0.36 eV, 277% of their mean size", "signs": "differ"}, "in_rev-vdW-DF2": {"move_off_the_site_Å": 0.24, "height_over_the_clean_face's_outermost_atoms_Å": 0.24, "nearest_neighbours_Å": {"Ru": [2.63, 2.63, 2.63, 2.63], "Al": [2.84, 2.84, 2.84, 2.84, 3.11]}, "bader_charge_e": -0.95, "largest_move_of_a_film_atom_Å": 0.19, "it_and_its_neighbours_Å": "Ir 0.00 0.00 0.24; Ru 0.00 2.09 -1.35; Ru 0.00 -2.09 -1.35; Ru 2.09 0.00 -1.35; Ru -2.09 0.00 -1.35; Al -2.00 2.00 0.09; Al 2.00 -2.00 0.09; Al 2.00 2.00 0.09; Al -2.00 -2.00 0.09; Al 0.00 0.00 -2.87"}}, {"site_under_the_outermost_atoms_Å": 2.8, "the_guest_lies": "in the site", "formation_energy_eV": {"rev-vdW-DF2": 2.1, "RPBE": 2.02, "BEEF-vdW": 2.11, "r²SCAN+rVV10": 2.3, "range": "0.28 eV, 13% of their mean size", "signs": "agree"}, "energy_over_that_at_5.8_Å_eV": {"rev-vdW-DF2": -0.08, "RPBE": -0.07, "BEEF-vdW": -0.09, "r²SCAN+rVV10": -0.03, "range": "0.06 eV, of values near zero", "signs": "too near zero to tell"}, "in_rev-vdW-DF2": {"move_off_the_site_Å": 0.0, "height_over_the_clean_face's_outermost_atoms_Å": -2.82, "nearest_neighbours_Å": {"Ru": [2.6, 2.6, 2.6, 2.6, 2.66, 2.66, 2.66, 2.66], "Al": [2.83, 2.94, 2.99, 2.99, 2.99, 2.99]}, "bader_charge_e": -0.56, "largest_move_of_a_film_atom_Å": 0.06, "it_and_its_neighbours_Å": "Ir 0.00 0.00 -2.82; Ru 0.00 2.14 -4.30; Ru 2.14 0.00 -4.30; Ru -2.14 0.00 -4.30; Ru 0.00 -2.14 -4.30; Ru 2.13 0.00 -1.22; Ru 0.00 -2.13 -1.22; Ru 0.00 2.13 -1.22; Ru -2.13 0.00 -1.22; Al 0.00 0.00 0.01; Al 0.00 0.00 -5.76; Al 2.11 -2.11 -2.80; Al 2.11 2.11 -2.80; Al -2.11 -2.11 -2.80; Al -2.11 2.11 -2.80"}}, {"site_under_the_outermost_atoms_Å": 5.8, "the_guest_lies": "in the site", "formation_energy_eV": {"rev-vdW-DF2": 2.18, "RPBE": 2.09, "BEEF-vdW": 2.2, "r²SCAN+rVV10": 2.33, "range": "0.24 eV, 11% of their mean size", "signs": "agree"}, "in_rev-vdW-DF2": {"move_off_the_site_Å": 0.02, "height_over_the_clean_face's_outermost_atoms_Å": -5.77, "nearest_neighbours_Å": {"Ru": [2.6, 2.6, 2.6, 2.6, 2.61, 2.61, 2.61, 2.61], "Al": [2.97, 3.0, 3.0, 3.0, 3.0, 3.0]}, "bader_charge_e": -0.47, "largest_move_of_a_film_atom_Å": 0.06, "it_and_its_neighbours_Å": "Ir 0.00 0.00 -5.77; Ru 0.00 2.12 -7.28; Ru -2.12 0.00 -7.28; Ru 0.00 -2.12 -7.28; Ru 2.12 0.00 -7.28; Ru 0.00 -2.13 -4.27; Ru 2.13 0.00 -4.27; Ru -2.13 0.00 -4.27; Ru 0.00 2.13 -4.27; Al 0.00 0.00 -2.80; Al -2.12 2.12 -5.78; Al -2.12 -2.12 -5.78; Al 2.12 2.12 -5.78; Al 2.12 -2.12 -5.78; Al 0.00 0.00 -8.78"}}], "run_times": ["rev-vdW-DF2 single points on a crystal at several volumes in VASP, 3 runs (1 to 2 atoms): 359 to 379 s each on 16 vCPUs (AMD EPYC).", "RPBE single points on a crystal at several volumes in VASP, 3 runs (1 to 2 atoms): 19 to 35 s each on 16 vCPUs (AMD EPYC).", "BEEF-vdW single points on a crystal at several volumes in VASP, 3 runs (1 to 2 atoms): 226 to 378 s each on 16 vCPUs (AMD EPYC, Intel Xeon).", "r²SCAN+rVV10 single points on a crystal at several volumes in VASP, 3 runs (1 to 2 atoms): 80 to 100 s each on 16 vCPUs (AMD EPYC).", "a search with the learned potential PET-MAD, 4 runs (72 atoms): 42 to 61 s each on 16 vCPUs (AMD EPYC).", "rev-vdW-DF2 relaxation of a slab in VASP, with the learned potential PET-MAD choosing the steps, 5 runs (72 atoms): 925 to 1,344 s each on 16 vCPUs (AMD EPYC, Intel Xeon).", "rev-vdW-DF2 single point on a slab in VASP, with Bader's charges by critic2, 4 runs (72 atoms): 708 to 734 s each on 16 vCPUs (AMD EPYC, Intel Xeon).", "RPBE, BEEF-vdW and r²SCAN+rVV10 single points on a slab in VASP, 4 runs (72 atoms): 2,088 to 4,043 s each on 16 vCPUs (AMD EPYC, Intel Xeon).", "rev-vdW-DF2 test for spin in VASP, 4 runs (72 atoms): 1,603 to 3,688 s each on 16 vCPUs (AMD EPYC, Intel Xeon)."]}